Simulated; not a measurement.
{"formula": "CsK2Cu3P2", "space_group": "R-3m", "property": "Bader charges", "method": {"name": "r²SCAN+rVV10, with Bader's analysis of the density", "program": "our DFT code", "known_error": "In our tests on over 100 crystals, our DFT code's and VASP's mean charges of an element differed by 0.01 e in the median, and by about 0.3 e at most, in perchlorates, where our DFT code's match a calculation with all the electrons."}, "notes": ["A Bader charge is not an oxidation state: in a salt it's usually smaller, and in an alloy it also counts how the atoms share the space.", "Our own script averages the atoms' charges, and gives any maximum of the density on a bond between two like atoms of a non-metal or metalloid to those atoms.", "The remaining notes are on the crystal's structure and ground state.", "The gap in r²SCAN+rVV10 is typically 20 to 30% too narrow, by our tests."], "structure": {"cell": {"a": 5.712, "c": 20.315}, "sites": [["Cs", "3a", 0, 0, 0], ["K", "6c", 0, 0, 0.4096], ["Cu", "9d", 0.5, 0, 0.5], ["P", "6c", 0, 0, 0.2407]], "relaxed_in": "r²SCAN+rVV10", "starting_structure": "a calculated one, made by putting other elements into a structure from the Materials Project or the Crystallography Open Database and relaxing it with the learned potential PET-OMat"}, "values": {"mean_charges_e": {"Cs": 0.71, "K": 0.76, "Cu": 0.0, "P": -1.11}, "mean_basin_volumes_Å3": {"Cs": 34.9, "K": 20.1, "Cu": 18.8, "P": 29.9}}, "ground_state": {"method": "r²SCAN+rVV10", "program": "our DFT code", "energy_above_hull_meV_per_atom": 0, "magnetic_order": "none"}, "run_times": {"this_property": ["Our DFT code, r²SCAN+rVV10 single point with Bader charges (8 atoms, 245 k-points): 29 s on 4 vCPUs (Intel Xeon)."]}}